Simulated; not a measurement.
{"formula": "As2TeSeI2", "space_group": "Pm", "property": "band gap", "method": {"name": "HSE06, without phonons or spin–orbit coupling, but for the values that name the coupling", "program": "dft", "known_error": "In our tests on 150 semiconductors to which it gave 1 to 4 eV, HSE06 missed the measured gap by 0.3 eV on average, and was up to about 1 eV too narrow in ionic ones."}, "notes": ["HSE06's band edges were sought on its k-mesh, at points where the ground state's bands lie at or near their edges, and where its own levels pointed to a narrower gap. So a place that symmetry doesn't fix is usually taken from those bands, and is only rough.", "The change that spin–orbit coupling makes to the gap is from HSE06 made self-consistent with it.", "In our tests on 16 gaps under 4 eV, HSE06 with the coupling was 0.2 eV narrower than measured on average, and it can be 1 eV narrower in an ionic crystal.", "Coordinates of k are in the reciprocal axes of the conventional cell."], "values": {"band_gap_eV": 1.51, "gap_type": "indirect", "valence_top_at": "near k = (0.34, 0.11, 0.04)", "conduction_bottom_at": "zone-boundary point k = (0, 0, 0.5)", "least_direct_gap_eV": 1.55, "least_direct_gap_at": "near k = (0.35, 0, −0.11)", "band_gap_with_spin_orbit_eV": 1.29, "least_direct_gap_with_spin_orbit_eV": 1.41}, "structure": {"cell": {"a": 6.989, "b": 3.975, "c": 6.822, "beta": 91.26}, "sites": [["As", "1a", 0, 0, 0], ["As", "1b", 0.441, 0.5, 1.0039], ["Te", "1a", 0.3048, 0, 0.25], ["Se", "1b", 0.1421, 0.5, 0.7942], ["I", "1a", 0.6221, 0, 0.7273], ["I", "1b", 0.8211, 0.5, 0.2696]], "relaxed_in": "r²SCAN+rVV10", "starting_structure": "a calculated one from the Open Quantum Materials Database"}, "ground_state": {"method": "r²SCAN+rVV10", "program": "dft", "energy_above_hull_meV_per_atom": 10, "band_gap_eV": 1.18, "band_gap_with_spin_orbit_eV": 1.0, "magnetic_order": "none"}, "run_times": {"this_property": ["HSE06 single point with band energies, 2 runs (6 atoms): 20 s (45 k-points, bands at 5 k-points) and 23 s (105 k-points, bands at 9 k-points) on 16 vCPUs (AMD EPYC).", "HSE06+SOC single point with band energies (6 atoms, 45 k-points, bands at 5 k-points): 94 s on 16 vCPUs (AMD EPYC).", "Together these used 37 vCPU-minutes."]}}